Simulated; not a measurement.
{"formula": "Ca2SnGe2", "space_group": "P4/mbm", "property": "pair of antisites", "of": {"defect": "Ge and Sn on each other's sites", "charge": 0}, "method": {"name": "r²SCAN supercell, relaxed in a fixed cell", "program": "dft", "known_error": "It wasn't checked against measurement; in our tests larger cells changed it by up to 0.52 eV, and may change it by more where the two atoms aren't neighbours or leave their sites."}, "notes": ["Two nearby atoms of unlike elements, from among Ca, Ge and Sn, were exchanged in a supercell of 60 atoms that repeats every 10.5 Å, and all atoms were relaxed in the fixed cell.", "The values leave out spin–orbit coupling."], "values": {"energy_to_exchange_two_nearby_atoms_eV": 0.65}, "structure": {"cell": {"a": 7.414, "c": 4.457}, "sites": [["Ca", "4g", 0.1773, 0.6773, 0], ["Sn", "2b", 0, 0, 0.5], ["Ge", "4h", 0.381, 0.881, 0.5]], "relaxed_in": "r²SCAN", "starting_structure": "a calculated one from the Materials Project"}, "ground_state": {"method": "r²SCAN", "program": "dft", "energy_above_hull_meV_per_atom": 19, "magnetic_order": "none"}, "notes_on_the_results": {"notes": ["The cheapest pair that stays exchanged is Ge–Sn (2.96 Å), whose exchange takes 0.65 eV.", "The mean distance to the atoms that were nearest to each site goes from 2.50 to 2.66 Å with Sn on Ge's site (1 Ge) and from 2.96 to 2.89 Å with Ge on Sn's site (1 Sn and 3 Ge, which end at 2.81 to 2.96 Å).", "A learned potential (PET-OMat) gave DFT its first guesses, and found no other low minimum by pushing the atoms around this pair, leaving aside any in which it goes back. Also relaxed: Ca–Sn (3.52 Å), 0.99 eV higher. That comparison is only on the relaxation's coarser k-points. Ca–Ge (3.16 Å) doesn't count, since on relaxing one of the two atoms goes back to its own site. A further pair was relaxed only with that potential, which puts Ca–Ge (3.09 Å) higher, though it can misrank them."]}, "run_times": {"this_property": ["The learned potential PET-OMat, relaxations of a supercell with an antisite pair (60 atoms, 4 defect positions): 30 s on 16 vCPUs (AMD EPYC).", "r²SCAN relaxation in a fixed cell, 4 runs (60 atoms, 18 k-points): from 2.1 min (4 steps) to 8.1 min (17 steps) on 16 vCPUs (Intel Xeon), summing to 16 min.", "r²SCAN single point, 2 runs (10 atoms): 16 s (108 k-points) and 36 s (576 k-points) on 4 vCPUs (Intel Xeon).", "r²SCAN single point (60 atoms, 96 k-points): 4.0 min on 16 vCPUs (Intel Xeon).", "Together these used 5.6 vCPU-hours.", "Its runs, timed or not, include those on the perfect crystal."]}}